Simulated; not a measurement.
{"formula": "Tb2OSeF2", "space_group": "P6_3/m", "property": "band gap", "method": {"name": "HSE06, without phonons or spin–orbit coupling", "program": "our DFT code", "known_error": "In our tests on six semiconductors with 4f electrons in the core, HSE06's gap was narrower than the measured one, mostly an edge of absorption, by 0.35 eV on average and by up to 0.6."}, "notes": ["Real 4f levels can lie within the gap, and absorb light below it.", "The remaining notes are on the crystal's structure and ground state.", "Tb is calculated as trivalent, with its 4f electrons held in the core, so their moment and levels are left out. Its PAW file is pslibrary's, regenerated with an added f projector that was set by agreement with VASP."], "structure": {"cell": {"a": 13.37, "c": 3.74}, "sites": [["Tb", "6h", 0.0553, 0.2887, 0.25], ["Tb", "6h", 0.1171, 0.603, 0.25], ["O", "6h", 0.4267, 0.0144, 0.25], ["Se", "6h", 0.487, 0.2811, 0.25], ["F", "6h", 0.0664, 0.7521, 0.25], ["F", "6h", 0.2076, 0.1062, 0.25]], "relaxed_in": "r²SCAN", "starting_structure": "a calculated one from the Materials Project"}, "values": {"band_gap_eV": 3.83, "gap_type": "direct", "valence_top_at": "Γ", "conduction_bottom_at": "Γ", "least_direct_gap_eV": 3.83}, "ground_state": {"method": "r²SCAN", "program": "our DFT code", "energy_above_hull_meV_per_atom": 0, "band_gap_eV": 3.33, "magnetic_order_without_4f_moments": "none"}, "notes_on_the_results": {"notes": ["The remaining notes are on the crystal's structure and ground state.", "Tb's filled 4f level can really lie above the anions' bands, and narrow the gap greatly. Tb₂O₃'s measured optical gap is 3.8 eV (quoted by Gillen et al., arXiv:1208.0503), while in our test HSE06 gave 5.1 with Tb's 4f shell frozen."]}, "run_times": {"this_property": ["Our DFT code, HSE06 single point with band energies (36 atoms, 20 k-points, bands at 5 k-points): 6.8 min on 32 vCPUs (AMD EPYC)."]}}